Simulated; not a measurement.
{"series": "Hf(CH3NCH2)(N(CH3)2)*, on the clean faces of conductors", "what_changes": "the face", "about": "These values are gathered from the members' own records, and the series may have further members that aren't given here. A pair of members is compared in the methods that have both. The methods disagree on it if two put it in opposite orders, each by more than any stated margin, and it's otherwise too close to tell if one is within that margin. Signs are counted likewise. A percentage is null where the mean size is within the margin. Agreement between methods doesn't show that they're right.", "quantities": [{"quantity": "the energy of Hf(solid) + 4 CH4(g) + 2 NH3(g) → Hf(CH3NCH2)(N(CH3)2)* + 5.5 H2(g), in eV", "methods_and_checks": ["Plane-wave PAW DFT. rev-vdW-DF2 made the structures and vibrations, from starts that learned potentials proposed, and r²SCAN+rVV10, optB88-vdW and RPBE are single points on those structures. optB88-vdW is close kin to rev-vdW-DF2, so their agreement shows little, and RPBE has no dispersion, so it binds large fragments too weakly. A star marks what is adsorbed. Each fragment is alone in its cell on a clean face, where a film that grows is crowded and rough. Energies are electronic, with no zero-point energy unless they say so. Against 9 binding energies of H, O and small molecules on Ru, Rh and Ir, derived from measurements, the mean absolute error was 0.33 eV (29% of the mean size) in rev-vdW-DF2, 0.49 (43%) in r²SCAN+rVV10, 0.33 (29%) in optB88-vdW and 0.29 (25%) in RPBE. In rev-vdW-DF2, all of them were too strong. RPBE's error is mostly that of NH₃ and two alkanes, which it binds too weakly or not at all. In rev-vdW-DF2, 7 differences between them of over 0.2 eV (0.61 on average) were 25% off, and 100% had the right sign. So rev-vdW-DF2 missed our pass mark (0.2 eV and 25%, with differences under 50% off and 85% right in sign). Trends between faces are barely tested. No measured case had a halogen, a precursor or a large ligand, or was on Mo or a compound. In all 26 whole reactions that were checked against tabulated enthalpies (of metal halides, carbonyls and RuO₄), all four methods put the way from the gaseous precursor to the film too far uphill, by a mean 1.6 to 1.9 eV a molecule (47% to 57% of the mean size). Their spread doesn't show this error, and how it's shared among the steps is unknown."], "members": [{"member": "HfN(100)", "rev-vdW-DF2": 1.73, "r²SCAN+rVV10": 1.78, "optB88-vdW": 1.35, "RPBE": 3.89}, {"member": "HfSi(210)", "rev-vdW-DF2": 1.61, "r²SCAN+rVV10": 1.93, "optB88-vdW": 1.43, "RPBE": 3.8}], "agreement": {"margin": 0.05, "all methods but RPBE": {"on_each_member's_sign": {"agree": 2, "disagree": 0}, "on_each_pair's_order": {"agree": 0, "disagree": 1}}, "all methods": {"on_each_member's_sign": {"agree": 2, "disagree": 0}, "on_each_pair's_order": {"agree": 0, "disagree": 1}}, "r²SCAN+rVV10 against rev-vdW-DF2": {"on_each_member's_sign": {"agree": 2, "disagree": 0}, "on_each_pair's_order": {"agree": 0, "disagree": 1}, "mean_difference": 0.185, "mean_absolute_difference_as_percent_of_the_mean_size": 11.1, "mean_absolute_difference_in_changes_between_members_as_percent_of_their_mean_size": 225.0}, "optB88-vdW against rev-vdW-DF2": {"on_each_member's_sign": {"agree": 2, "disagree": 0}, "on_each_pair's_order": {"agree": 0, "disagree": 1}, "mean_difference": -0.28, "mean_absolute_difference_as_percent_of_the_mean_size": 16.8, "mean_absolute_difference_in_changes_between_members_as_percent_of_their_mean_size": 166.7}, "RPBE against rev-vdW-DF2": {"on_each_member's_sign": {"agree": 2, "disagree": 0}, "on_each_pair's_order": {"agree": 1, "disagree": 0}, "mean_difference": 2.17, "mean_absolute_difference_as_percent_of_the_mean_size": 130.2, "mean_absolute_difference_in_changes_between_members_as_percent_of_their_mean_size": 25.0}}}]}